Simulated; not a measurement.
{"formula": "Er", "space_group": "P6_3/mmc", "property": "relaxed structure and ground state", "method": {"name": "vdW-DF2", "program": "VASP 6.6.1", "in_general": "The crystal is relaxed with density functional theory in VASP, a plane-wave PAW code, using vdW-DF2, a nonlocal van der Waals functional, with spin. DFT starts from a learned potential's guess (PET-MAD or PET-OMat) where that lies near the starting structure, and from the starting structure too where the guess goes far. A few collinear magnetic orders are tried wherever a moment survives, and the relaxation keeps the starting symmetry unless such an order lowers it. All this is at 0 K, for perfectly ordered crystals, without zero-point energy, spin–orbit coupling or a Hubbard U. VASP gives the energies, forces and stresses, and our own optimiser moves the atoms and the cell, with the stress corrected for the finite cutoff.", "caveats": ["Holding 4f in the core can leave false steps in formation energy against La and Lu, which keep it in the valence. We haven't measured them in vdW-DF2. A frozen 4f shell overstates the lanthanides' contraction. In our r²SCAN tests against measured cells, insulators' volumes were typically 2% too large with Pr or Nd and 1 to 2% too small with Dy to Tm, against 0.5% too large with Y, La or Lu.", "Our PAW files hold the 4f electrons of Er in the core, as those of a trivalent ion, so its 4f moments and levels are left out unless a method treats that shell by name."]}, "notes": ["Er is calculated as trivalent, with its 4f electrons held in the core, so their moment and levels are left out.", "Holding 4f in the core can leave false steps in formation energy against La and Lu, which keep it in the valence. We haven't measured them in vdW-DF2. A frozen 4f shell overstates the lanthanides' contraction. In our r²SCAN tests against measured cells, insulators' volumes were typically 2% too large with Pr or Nd and 1 to 2% too small with Dy to Tm, against 0.5% too large with Y, La or Lu."], "structure": {"cell": {"a": 3.623, "c": 5.634}, "sites": [["Er", "2c", "1/3", "2/3", 0.25]], "relaxed_in": "vdW-DF2", "starting_structure": "a measured one from the Crystallography Open Database", "before_relaxation": {"space_group": "P6_3/mmc", "cell": {"a": 3.559, "c": 5.587}, "sites": [["Er", "2c", "1/3", "2/3", 0.25]]}}, "values": {"volume_Å3_per_atom": 32.03, "density_g_per_cm3": 8.67, "formation_energy_eV_per_atom": 0.0, "band_gap_eV": 0.0, "magnetic_order_without_4f_moments": "none"}, "measured": ["Measured at an unlisted temperature: a = 3.559 Å and c = 5.587 Å (Spedding et al., Acta Crystallographica, 1956; COD 9010995). The relaxed volume is 4.5% larger."], "notes_on_the_results": {"notes": ["Relaxed Er: space group P6_3/mmc, 2 atoms in the primitive cell, 32.03 Å³ per atom, 8.67 g/cm³", "Neighbours: Er has 12 Er (6 at 3.51 and 6 at 3.62 Å) [anticuboctahedron].", "Formation energy: 0.000 eV per atom, from hcp Er (space group P6_3/mmc).", "Magnetism: no moments. No lower state came from starting with parallel or opposed spins. Er's 4f moment is left out, since its 4f electrons are held in the core.", "Band gap (vdW-DF2): none, so it is a metal. The density of states at the Fermi level, averaged over about 0.1 eV, is 1.81 per eV per atom."]}, "run_times": {"this_calculation": ["VASP, vdW-DF2 single point, 7 runs (light settings): from 11 s (2 atoms, 756 k-points) to 2.6 min (4 atoms, 378 k-points, spin-polarised) on 16 vCPUs, summing to 4.9 min.", "The learned potential PET-OMat, finite-difference Hessian to precondition DFT's relaxation, 2 runs (2 atoms): 8 to 9 s each on 4 vCPUs (Intel Xeon).", "VASP, vdW-DF2 relaxation, 2 runs (2 atoms): 39 s (847 k-points, 3 steps) and 82 s (2,250 k-points, 4 steps) on 16 vCPUs (AMD EPYC).", "VASP, vdW-DF2 single point with band energies (2 atoms, 847 k-points, bands at 174 k-points): 35 s on 16 vCPUs (Intel Xeon).", "Together these used 2.0 vCPU-hours."]}}